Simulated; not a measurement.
{"defect": "interstitial O", "place": "0.2 Å into the GaN from interface 1, the Ga face, (0001), of GaN under SiO₂", "stack": "SiO₂ on the polar faces of GaN", "series": ["interstitial O in a stack of SiO₂ on the polar faces of GaN, by its depth at interface 1, the Ga face, (0001), of GaN under SiO₂"], "model": "The clean cell has 266 atoms and is 11.5 × 11.5 Å in the plane. It repeats 12 Å of GaN and 13 Å of amorphous SiO₂, with no vacuum. In the plane the GaN has r²SCAN's lattice constant (a = 3.184 Å). The film is one small, fully bonded network of about 2.3 g/cm³, which stands in for the glass. Interface 1 has 12 Ga–O bonds to the film. Interface 2 has seven N–Si and four N–Ga bonds to the film, with four Ga atoms in the film beside it. Both faces' bonding was chosen by counting electrons, to fill every bond and to offset the crystal's polarisation. The cell has one threefold Ga atom and three threefold O atoms. The cell is one of 48 networks that were annealed by switching bonds under a model of springs, with six H atoms on chosen sorts of site. The learned potential PET-MAD relaxed the lowest, and r²SCAN chose among eight for a low energy, a clean gap, a small field in the channel and a usual density. The cell was aged until 47 anneals and pushes with PET-MAD proposed nothing that r²SCAN put 0.01 eV lower. r²SCAN then relaxed its atoms and its period. A real interface has many local structures, and this is only one.", "method": "Plane-wave PAW DFT in our DFT code, with waves that fade out about a cutoff of 510 eV and end at 561, the one k-point (¼, ¼, ¼) and 0.01 eV of Gaussian smearing. The meta-GGA r²SCAN and the screened hybrid HSE06 each relaxed all the atoms, at a fixed lattice. The learned potential PET-MAD, which knows no charge, relaxed 122 starts near this site and proposed 32 forms. Rough neutral single points, and then the relaxed states' orbitals, suggested which charges could be stable with the Fermi level between about -1.0 and 4.8 eV on HSE06's scale below. No charge past ±4 was tried, nor past ±2 in a cell that differs from the clean one only by an O atom or an added H. r²SCAN relaxed the likeliest forms, and some that were built by rule, with the charge +2, +1, 0, −1 or −2. In each charge that it held, it also relaxed any new form among the lowest two that another learned potential found from those forms and 32 or more distortions. That search had two rounds, whose starts and forms are counted together, repeats included. The second had more and other distortions, and handed up to twice as many forms to r²SCAN. HSE06 relaxed the lowest of them and further starts, with the charge +2, +1, 0, −1 or −2. Each charge's lowest state was then solved again, in every functional, with a free spin and a search for lower electronic states. A charge counts only if it stays at the defect. Its periodic images are removed by this study's own solution of Komsa and Pasquarello's model, with a Gaussian charge and a fitted dipole between layers of calculated permittivity, lined up at the far atoms. As a check, HSE06 relaxed each state again in a cell of twice the area, without that search. A layer's band edges are calculated apart, in the same functional on a k-mesh, and lined up by the potential at its inner atoms. They are the bulk material's, and lack a thin layer's confinement, though a monolayer's are those of the lone sheet. A crystal's have r²SCAN's shift from spin–orbit coupling, which nothing else has, and a glass's lie in the tails of its bands. No energy has vibrations or temperature.", "known_errors": "Against 10 measured levels of dangling bonds at Si and SiC under SiO₂, HSE06 was 0.58 eV off on average (28% of the gap). That failed our check, as it did no better between like cases than predicting no change. On Si its +1/0 levels were on average 0.31 eV too low (28%), and its 0/−1 levels 0.13 eV too high (12%). On SiC those of a C adatom over a second-layer C, which may not be the measured centre, were 2.01 eV too high (62%). On the hollow site, which was tried afterwards, its +1/0 level was 0.43 eV too low (13%), and its 0/−1 level 0.92 eV too high (28%). Against 46 measured levels of main-group defects in bulk crystals, placed in the middle of such stacks' channels, HSE06 gave a value for 43, and was 0.13 eV off on average (7% of the gap). That missed our marks, but beat predicting no change between like cases. Against 24 measured levels of transition metals placed likewise, HSE06 was 0.18 eV off on average (13% of the gap). That passed our check. Against 9 measured levels in insulators, which are less surely assigned, HSE06 gave a value for 7, and was 0.54 eV off on average (8% of the insulator's calculated gap), mostly too low. That missed our marks, but beat predicting no change between like cases. Against 36 measured valence offsets at insulators, HSE06 was 0.73 eV off on average (36% of their size), mostly too low. That missed our marks, but beat predicting no change between like cases. HSE06's isotropic hyperfine couplings were a median of 22% from 9 measured ones. That missed our marks, but beat predicting no change between like cases. This stack's HSE06 barrier for holes from GaN into amorphous SiO₂, at its (0001) face, is 1.16 eV (53%) under the median of 4 laboratories' measurements, which span 1.4 eV. This stack's HSE06 barrier for holes from GaN into amorphous SiO₂, at its (000-1) face, is 1.60 eV (60%) under the median of 2 laboratories' measurements, which span 1.1 eV. This stack's HSE06 barrier for electrons from GaN into amorphous SiO₂, at its (0001) face, is 0.31 eV (11%) over one laboratory's measurement. This stack's HSE06 barrier for electrons from GaN into amorphous SiO₂, at its (000-1) face, is 1.10 eV (52%) over one laboratory's measurement. A 4×4 k-mesh moved r²SCAN's formation energies of seven defects by up to 0.03 eV (about 1%) in a stack on Si that is 12 Å wide, and a Si vacancy's by 0.18 eV (about 5%) in one of 11 Å. The search for forms had one round unless the method says two, and it can miss a lower one, above all in a glass. After one round, a harder search put some charge over 0.1 eV lower in r²SCAN in 18 of 70 random defects, by 0.55 eV on average (19% of those formation energies) and up to 1.3. After two, a third round did so in 8 of 50 others, by 0.47 eV on average (23% of those formation energies) and up to 1.0. A state with fewer than two unpaired electrons had our DFT code's light search for lower electronic states, and its standard one lowered none of 180 such states. In 139 defects, VASP's r²SCAN levels on the same structures differed by 0.02 eV on average (0.8% of the first layer's HSE06 gap).", "notes": ["In charge +1 the atoms ended in different forms in HSE06 and r²SCAN, so part of their difference is one of structure.", "At a level outside the gap of GaN, one of the two charges would in time give its carrier to those bands. It stays at the defect here, since this thin cell's gap is wider or its own atoms hold it."], "conventions": "Edges, levels and orbitals count from each functional's own valence edge of GaN, where that layer comes nearest to the defect. A formation energy has the Fermi level there, and exchanges atoms with O₂ molecules. Atoms keep their numbers in the clean stack. The near atoms' places count from the defect's centre, with z across the layers. Each is at its periodic image nearest that, so a bond may cross the cell's edge. An IAO charge is an atom's charge in our DFT code's intrinsic atomic orbitals. A distortion includes any shift of whole layers against each other, which so small a cell can exaggerate.", "band_edges_eV": {"HSE06": {"GaN": {"valence": 0.0, "conduction": 3.21}, "amorphous SiO₂": {"valence": -1.04, "conduction": 6.44}}, "HISS": {"GaN": {"valence": 0.0, "conduction": 4.06}, "amorphous SiO₂": {"valence": -1.33, "conduction": 7.21}}, "TASK": {"GaN": {"valence": 0.0, "conduction": 3.11}, "amorphous SiO₂": {"valence": -0.92, "conduction": 7.58}}, "r²SCAN": {"GaN": {"valence": 0.0, "conduction": 2.36}, "amorphous SiO₂": {"valence": -0.76, "conduction": 5.6}}, "G₀W₀ from HSE06, in the bulk crystal, on HSE06's scale, with no like correction to the defect's levels": {"known_error": "G₀W₀'s edges aren't shown to be better than the hybrids'. It has no vertex terms or vibrations, its gap of Si is 1.41 eV, or 26% over the 1.12 measured at room temperature, and a start from r²SCAN made seven crystals' gaps 6 to 15% narrower.", "GaN": {"valence": -0.8, "conduction": 3.11}}}, "lowest held charges as the Fermi level rises through the gap of GaN": {"HSE06": ["+1", "0", "−2"], "HISS": ["+1", "0", "−2"], "TASK": ["0", "−1", "−2"], "r²SCAN": ["0", "−2"]}, "charge_transition_levels": [{"charges": "+2/+1", "eV": {"HSE06": -0.39, "HISS": -0.17, "TASK": -0.67}, "against GaN": {"under the valence edge": ["HSE06", "HISS", "TASK"]}, "in_HSE06": {"both_charges_can_be_the_lowest": true, "from the edges of GaN, eV": {"over_valence": -0.39, "under_conduction": 3.6}, "from the edges of amorphous SiO₂, eV": {"over_valence": 0.65, "under_conduction": 6.83}, "at the fixed atoms of charge +2": {"vertical_level_eV": 0.92, "relaxation_energy_eV": 1.32}, "eV in a cell of twice the area": -0.34}}, {"charges": "+1/0", "eV": {"HSE06": 0.51, "HISS": 0.98, "TASK": -0.28, "r²SCAN": -0.19}, "against GaN": {"in the gap": ["HSE06", "HISS"], "under the valence edge": ["TASK", "r²SCAN"]}, "in_HSE06": {"both_charges_can_be_the_lowest": true, "mass_weighted_distortion_angstrom_root_u": 5.9, "note": "The two charges differ in their bonds, so the distortion and any relaxation energy include that rebonding, which may have a barrier.", "from the edges of GaN, eV": {"over_valence": 0.51, "under_conduction": 2.7}, "from the edges of amorphous SiO₂, eV": {"over_valence": 1.54, "under_conduction": 5.93}, "at the fixed atoms of charge +1": {"vertical_level_eV": 1.93, "relaxation_energy_eV": 1.42}, "eV in a cell of twice the area": 0.49}}, {"charges": "0/−1", "eV": {"HSE06": 2.41, "HISS": 3.04, "TASK": 1.36, "r²SCAN": 1.6}, "against GaN": {"in the gap": ["HSE06", "HISS", "TASK", "r²SCAN"]}, "in_HSE06": {"both_charges_can_be_the_lowest": false, "mass_weighted_distortion_angstrom_root_u": 13.7, "that without the shift of the whole GaN against the rest": 11.9, "note": "The two charges differ in their bonds, so the distortion and any relaxation energy include that rebonding, which may have a barrier.", "from the edges of GaN, eV": {"over_valence": 2.41, "under_conduction": 0.8}, "from the edges of amorphous SiO₂, eV": {"over_valence": 3.45, "under_conduction": 4.02}, "eV in a cell of twice the area": 2.43}}, {"charges": "0/−2", "eV": {"HSE06": 2.25, "HISS": 2.78, "TASK": 1.43, "r²SCAN": 1.56}, "against GaN": {"in the gap": ["HSE06", "HISS", "TASK", "r²SCAN"]}, "in_HSE06": {"both_charges_can_be_the_lowest": true, "mass_weighted_distortion_angstrom_root_u": 10.5, "note": "The two charges differ in their bonds, so the distortion and any relaxation energy include that rebonding, which may have a barrier.", "from the edges of GaN, eV": {"over_valence": 2.25, "under_conduction": 0.96}, "from the edges of amorphous SiO₂, eV": {"over_valence": 3.29, "under_conduction": 4.19}, "eV in a cell of twice the area": 2.23}}, {"charges": "−1/−2", "eV": {"HSE06": 2.09, "HISS": 2.53, "TASK": 1.5, "r²SCAN": 1.53}, "against GaN": {"in the gap": ["HSE06", "HISS", "TASK", "r²SCAN"]}, "in_HSE06": {"both_charges_can_be_the_lowest": false, "mass_weighted_distortion_angstrom_root_u": 15.3, "that without the shift of the whole GaN against the rest": 12.7, "note": "The two charges differ in their bonds, so the distortion and any relaxation energy include that rebonding, which may have a barrier.", "from the edges of GaN, eV": {"over_valence": 2.09, "under_conduction": 1.12}, "from the edges of amorphous SiO₂, eV": {"over_valence": 3.12, "under_conduction": 4.35}, "at the fixed atoms of charge −1": {"vertical_level_eV": 3.37, "relaxation_energy_eV": 1.28}, "at the fixed atoms of charge −2": {"vertical_level_eV": 0.82, "relaxation_energy_eV": 1.27}, "eV in a cell of twice the area": 2.02}}], "U = E(q+1) + E(q−1) − 2E(q), in eV, by q": {"+1": {"HSE06": 0.9, "HISS": 1.15, "TASK": 0.39}, "0": {"HSE06": 1.9, "HISS": 2.06, "TASK": 1.64, "r²SCAN": 1.79}, "−1": {"HSE06": -0.32, "HISS": -0.51, "TASK": 0.15, "r²SCAN": -0.07}}, "charge_states": [{"charge": "+2", "formation_energy_eV": {"HSE06": 0.1, "HISS": -0.81}, "in_HSE06": {"net_spin_moment_mu_B": 2, "atoms": [{"atom": "O267", "bonds_angstrom": {"N135": 1.245, "Ga149": 2.072, "Ga142": 2.239}, "bond_angles_degrees": [100.8, 109.4, 139.6], "iao_charge": -0.18}, {"atom": "N135", "bonds_angstrom": {"O267": 1.245, "Ga150": 2.088, "Ga120": 2.179}, "bond_angles_degrees": [110.3, 117.7, 131.9], "iao_charge": -0.06, "iao_charge_in_the_clean_stack": -0.84}, {"atom": "Ga142", "bonds_angstrom": {"O154": 1.746, "N126": 1.901, "N121": 1.908, "O267": 2.239}, "bond_angles_degrees": [89.0, 91.3, 112.1, 112.6, 114.0, 128.0], "iao_charge": 1.03, "iao_charge_in_the_clean_stack": 0.97}, {"atom": "Ga149", "bonds_angstrom": {"N123": 1.865, "N133": 1.877, "O152": 1.89, "O267": 2.072}, "bond_angles_degrees": [85.0, 94.6, 107.0, 118.5, 123.6, 125.2], "iao_charge": 1.04, "iao_charge_in_the_clean_stack": 0.98}], "new_bonds_angstrom": {"N135–O267": 1.24, "Ga142–O267": 2.24, "Ga149–O267": 2.07}, "broken_bonds_angstrom": {"N135–Ga142": 2.76, "N135–Ga149": 2.75}, "largest_move_of_a_host_atom_angstrom": {"within 5 Å": 0.49, "beyond": 0.17}, "hirshfeld_spins": {"N135": 1.02, "O267": 0.56}, "hyperfine_couplings_MHz": [{"atom": "Ga150", "isotope": "Ga-69", "isotropic": -70.8, "principal_values": [-83.5, -81.1, -48.0]}, {"atom": "O267", "isotope": "O-17", "isotropic": -28.8, "principal_values": [-73.1, -36.4, 23.2]}, {"atom": "Ga120", "isotope": "Ga-69", "isotropic": -53.9, "principal_values": [-60.5, -60.3, -40.8]}, {"atom": "N135", "isotope": "N-14", "isotropic": 21.5, "principal_values": [-11.9, 28.3, 48.1]}], "localised_orbitals": [{"eV": 0.45, "spin": "down", "filling": 0.0, "share_on_the_near_atoms": 0.88, "largest_shares": {"N135": 0.37, "O267": 0.29, "Ga150": 0.06}}, {"eV": 1.27, "spin": "down", "filling": 0.0, "share_on_the_near_atoms": 0.92, "largest_shares": {"N135": 0.58, "O267": 0.19}}], "included_correction_for_periodic_images_eV": 0.43, "near_atoms_angstrom": {"O267": [0.67, 0.04, -0.4], "N135": [0.17, 0.69, -1.33], "Ga149": [-0.08, -1.89, -0.43], "Ga150": [-1.11, 2.16, -0.57], "O153": [0.09, 2.63, 0.83], "N133": [-1.84, -1.78, -1.09], "Ga142": [2.63, 1.09, -0.16], "O154": [2.6, 0.71, 1.54], "Ga147": [-3.08, -0.43, -0.39], "N134": [-2.68, 1.34, -1.2], "O241": [-2.92, -0.13, 1.39], "N123": [1.34, -2.6, -1.4], "O152": [0.32, -3.24, 0.83], "Ga120": [0.35, 0.53, -3.5], "H155": [2.74, -2.05, 1.02], "Ga141": [3.01, -2.06, -0.49], "O243": [-1.87, 2.03, 2.48], "N126": [3.53, -0.24, -1.18], "N121": [2.64, 2.82, -0.98]}}, "change of HSE06's formation energy in a cell of twice the area, eV": -0.08}, {"charge": "+1", "formation_energy_eV": {"HSE06": -0.29, "HISS": -0.98, "r²SCAN": 0.28}, "in_HSE06": {"net_spin_moment_mu_B": 1, "atoms": [{"atom": "O267", "bonds_angstrom": {"N135": 1.353, "Ga149": 1.954, "Ga142": 2.063}, "bond_angles_degrees": [99.4, 106.5, 139.7], "iao_charge": -0.38}, {"atom": "N135", "bonds_angstrom": {"O267": 1.353, "Ga150": 1.924, "Ga120": 1.994}, "bond_angles_degrees": [109.0, 120.9, 130.1], "iao_charge": -0.24, "iao_charge_in_the_clean_stack": -0.84}, {"atom": "Ga142", "bonds_angstrom": {"O154": 1.754, "N126": 1.917, "N121": 1.941, "O267": 2.063}, "bond_angles_degrees": [94.9, 96.6, 111.1, 111.3, 117.1, 122.1], "iao_charge": 1.04, "iao_charge_in_the_clean_stack": 0.97}, {"atom": "Ga149", "bonds_angstrom": {"N123": 1.876, "N133": 1.906, "O152": 1.92, "O267": 1.954}, "bond_angles_degrees": [83.4, 100.7, 110.7, 113.1, 121.3, 125.0], "iao_charge": 1.05, "iao_charge_in_the_clean_stack": 0.98}], "new_bonds_angstrom": {"N135–O267": 1.35, "Ga142–O267": 2.06, "Ga149–O267": 1.95}, "broken_bonds_angstrom": {"N135–Ga142": 2.65, "N135–Ga149": 2.67}, "largest_move_of_a_host_atom_angstrom": {"within 5 Å": 0.53, "beyond": 0.12}, "hirshfeld_spins": {"N135": 0.65, "O267": 0.17}, "hyperfine_couplings_MHz": [{"atom": "N135", "isotope": "N-14", "isotropic": 36.5, "principal_values": [-3.7, -1.4, 114.6]}, {"atom": "Ga149", "isotope": "Ga-69", "isotropic": 95.1, "principal_values": [87.3, 88.1, 109.8]}, {"atom": "Ga150", "isotope": "Ga-69", "isotropic": -102.0, "principal_values": [-104.7, -101.8, -99.6]}, {"atom": "O267", "isotope": "O-17", "isotropic": -17.4, "principal_values": [-78.4, 11.5, 14.6]}], "localised_orbitals": [{"eV": 1.59, "spin": "down", "filling": 0.0, "share_on_the_near_atoms": 0.91, "largest_shares": {"N135": 0.6, "O267": 0.15}}], "included_correction_for_periodic_images_eV": 0.11, "near_atoms_angstrom": {"O267": [0.68, 0.03, -0.34], "N135": [0.13, 0.73, -1.36], "Ga149": [-0.02, -1.79, -0.46], "Ga150": [-1.02, 2.09, -0.65], "Ga142": [2.48, 1.02, -0.2], "N133": [-1.82, -1.77, -1.09], "O153": [0.13, 2.75, 0.81], "Ga147": [-3.08, -0.42, -0.41], "O154": [2.66, 0.76, 1.53], "N134": [-2.69, 1.34, -1.21], "O241": [-2.94, -0.1, 1.37], "N123": [1.35, -2.62, -1.43], "O152": [0.32, -3.19, 0.81], "Ga120": [0.34, 0.49, -3.33], "H155": [2.75, -2.05, 1.0], "O243": [-1.83, 2.07, 2.42], "Ga141": [3.01, -2.08, -0.51], "N126": [3.51, -0.26, -1.19], "N121": [2.59, 2.78, -0.99]}}, "change of HSE06's formation energy in a cell of twice the area, eV": -0.03, "higher_forms_without_the_electronic_search": {"r²SCAN": [{"eV_higher": 0.28, "net_spin_moment_mu_B": 1, "new_bonds_angstrom": {"N133–O267": 1.37, "Ga147–O267": 1.98, "Ga149–O267": 1.96}, "broken_bonds_angstrom": {"N133–Ga147": 2.73, "N133–Ga149": 2.62, "Ga136–O153": 2.91}}, {"eV_higher": 0.89, "net_spin_moment_mu_B": 1, "new_bonds_angstrom": {"Si204–O267": 1.78, "O241–O267": 1.34}, "broken_bonds_angstrom": {"Ga136–O153": 3.02, "Si204–O241": 2.54}}, {"eV_higher": 1.0, "net_spin_moment_mu_B": 1, "new_bonds_angstrom": {"Si204–O267": 1.76, "O241–O267": 1.34}, "broken_bonds_angstrom": {"Ga136–O153": 2.81, "Si204–O241": 2.56}}, {"eV_higher": 1.83, "net_spin_moment_mu_B": 1, "new_bonds_angstrom": {"Si201–O267": 1.76, "O260–O267": 1.36}, "broken_bonds_angstrom": {"Ga136–O153": 2.72, "Ga149–O152": 3.87, "Si201–O260": 2.69}}]}}, {"charge": "0", "formation_energy_eV": {"HSE06": 0.21, "HISS": 0.0, "r²SCAN": 0.09}, "in_HSE06": {"net_spin_moment_mu_B": 0, "atoms": [{"atom": "O267", "bonds_angstrom": {"N135": 1.491, "Ga149": 1.816}, "bond_angles_degrees": [109.3], "iao_charge": -0.49}, {"atom": "N135", "bonds_angstrom": {"O267": 1.491, "Ga150": 1.935, "Ga142": 1.944, "Ga120": 2.008}, "bond_angles_degrees": [79.8, 97.5, 106.2, 116.5, 119.7, 131.6], "iao_charge": -0.53, "iao_charge_in_the_clean_stack": -0.84}, {"atom": "Ga149", "bonds_angstrom": {"O267": 1.816, "N123": 1.893, "N133": 1.921, "O152": 1.951}, "bond_angles_degrees": [82.1, 101.0, 112.6, 118.5, 119.5, 124.2], "iao_charge": 1.05, "iao_charge_in_the_clean_stack": 0.98}], "new_bonds_angstrom": {"N135–O267": 1.49, "Ga149–O267": 1.82}, "broken_bonds_angstrom": {"N135–Ga149": 2.7}, "largest_move_of_a_host_atom_angstrom": {"within 5 Å": 0.39, "beyond": 0.16}, "included_correction_for_periodic_images_eV": 0.0, "near_atoms_angstrom": {"O267": [0.0, 0.0, 0.0], "N135": [0.58, 0.75, -1.15], "Ga149": [-0.11, -1.76, -0.42], "Ga150": [-0.83, 1.97, -0.63], "Ga142": [2.34, 1.07, -0.39], "N133": [-1.9, -1.86, -1.12], "O153": [0.21, 2.83, 0.86], "Ga147": [-3.05, -0.44, -0.41], "O154": [2.69, 0.78, 1.35], "N134": [-2.58, 1.32, -1.19], "N123": [1.31, -2.55, -1.39], "Ga120": [0.39, 0.49, -3.14], "O241": [-3.02, -0.11, 1.38], "O152": [0.29, -3.22, 0.82], "H155": [2.77, -2.08, 1.01], "O243": [-1.82, 2.06, 2.38], "Ga141": [2.99, -2.03, -0.51]}}, "change of HSE06's formation energy in a cell of twice the area, eV": -0.04, "higher_forms_without_the_electronic_search": {"r²SCAN": [{"eV_higher": 0.51, "net_spin_moment_mu_B": 0, "new_bonds_angstrom": {"N131–O241": 1.51, "Ga144–O154": 2.05, "Ga144–O241": 1.79, "Ga147–O267": 1.83, "Si204–O267": 1.63}, "broken_bonds_angstrom": {"N131–Ga144": 2.76, "Ga147–O241": 2.4, "Si204–O241": 3.42}}, {"eV_higher": 0.77, "net_spin_moment_mu_B": 0, "new_bonds_angstrom": {"N133–O267": 1.51, "Ga147–O267": 1.84, "Ga149–O267": 1.98}, "broken_bonds_angstrom": {"N133–Ga147": 2.81}}, {"eV_higher": 0.89, "net_spin_moment_mu_B": 0, "new_bonds_angstrom": {"N133–O267": 1.53, "Ga149–O267": 1.78}, "broken_bonds_angstrom": {"N133–Ga149": 2.59, "Ga149–O152": 3.07}}, {"eV_higher": 1.08, "net_spin_moment_mu_B": 0, "new_bonds_angstrom": {"Ga150–O267": 2.05, "O241–O267": 1.51}}, {"eV_higher": 1.17, "net_spin_moment_mu_B": 0, "new_bonds_angstrom": {"Si204–O267": 1.67, "O241–O267": 1.48}, "broken_bonds_angstrom": {"Si204–O241": 2.46}}, {"eV_higher": 1.31, "net_spin_moment_mu_B": 0, "new_bonds_angstrom": {"Si204–O267": 1.67, "O241–O267": 1.47}, "broken_bonds_angstrom": {"Si204–O241": 2.47}}, {"eV_higher": 1.46, "net_spin_moment_mu_B": 2, "new_bonds_angstrom": {"Ga142–O267": 1.98, "Ga144–O154": 2.11, "Ga149–O267": 1.88}, "broken_bonds_angstrom": {"Ga149–O152": 3.05}}, {"eV_higher": 1.77, "net_spin_moment_mu_B": 0, "new_bonds_angstrom": {"Ga149–O267": 2.0, "O260–O267": 1.51}, "broken_bonds_angstrom": {"Ga149–O152": 3.23}}]}}, {"charge": "−1", "formation_energy_eV": {"HSE06": 2.62, "HISS": 3.04, "r²SCAN": 1.69}, "in_HSE06": {"net_spin_moment_mu_B": 1, "atoms": [{"atom": "O267", "bonds_angstrom": {"Ga149": 1.897, "Ga142": 1.981}, "bond_angles_degrees": [102.3], "iao_charge": -0.48}, {"atom": "Ga137", "bonds_angstrom": {"N124": 1.884, "N132": 1.905, "N121": 1.937}, "bond_angles_degrees": [109.0, 114.0, 117.5], "iao_charge": 0.98, "iao_charge_in_the_clean_stack": 0.98}, {"atom": "O151", "bonds_angstrom": {"Si191": 1.624, "Ga140": 1.904}, "bond_angles_degrees": [131.2], "iao_charge": -0.84, "iao_charge_in_the_clean_stack": -0.81}, {"atom": "Ga149", "bonds_angstrom": {"O267": 1.897, "N123": 1.923, "N133": 1.959, "N135": 1.984}, "bond_angles_degrees": [71.6, 106.1, 109.5, 110.8, 113.2, 138.3], "iao_charge": 0.97, "iao_charge_in_the_clean_stack": 0.98}, {"atom": "O152", "bonds_angstrom": {"Si201": 1.593, "Ga148": 1.808}, "bond_angles_degrees": [125.1], "iao_charge": -0.87, "iao_charge_in_the_clean_stack": -0.81}], "new_bonds_angstrom": {"Ga142–O267": 1.98, "Ga144–O154": 2.1, "Ga149–O267": 1.9}, "broken_bonds_angstrom": {"Ga137–O151": 2.48, "Ga149–O152": 3.14}, "largest_move_of_a_host_atom_angstrom": {"within 5 Å": 1.09, "beyond": 0.43}, "hirshfeld_spins": {"O267": 0.71, "N135": 0.2}, "hyperfine_couplings_MHz": [{"atom": "O267", "isotope": "O-17", "isotropic": -32.7, "principal_values": [-269.0, 83.0, 87.8]}, {"atom": "Ga149", "isotope": "Ga-69", "isotropic": -172.7, "principal_values": [-178.7, -173.6, -165.8]}, {"atom": "Ga120", "isotope": "Ga-69", "isotropic": 81.0, "principal_values": [64.8, 65.0, 113.3]}, {"atom": "N135", "isotope": "N-14", "isotropic": 43.6, "principal_values": [31.9, 32.0, 66.9]}], "localised_orbitals": [{"eV": 3.03, "spin": "down", "filling": 0.0, "share_on_the_near_atoms": 0.89, "largest_shares": {"O267": 0.63, "N135": 0.19}}], "included_correction_for_periodic_images_eV": 0.12, "near_atoms_angstrom": {"O267": [0.88, -0.26, 0.68], "Ga149": [-0.06, -1.22, -0.66], "N135": [0.3, 0.61, -1.33], "Ga150": [-0.93, 1.91, -0.72], "Ga142": [2.1, 0.87, -0.39], "N133": [-1.91, -1.72, -1.09], "O153": [0.21, 2.79, 0.8], "N123": [1.18, -2.53, -1.35], "Ga147": [-3.21, -0.4, -0.4], "N134": [-2.73, 1.34, -1.2], "O241": [-2.99, -0.06, 1.38], "Ga120": [0.3, 0.53, -3.25], "Ga141": [2.89, -2.06, -0.51], "O243": [-1.77, 2.11, 2.37], "H155": [2.92, -2.03, 1.03], "O154": [3.59, 0.74, 1.0], "N121": [2.5, 2.76, -1.06], "O152": [0.74, -3.73, 1.05], "Si201": [-0.52, -3.68, 2.03], "Ga148": [0.7, -4.28, -0.67], "Ga137": [4.29, 3.41, -0.69], "N132": [5.55, 2.06, -1.16], "N124": [4.62, 5.16, -1.32], "O151": [-5.79, 4.6, 0.98], "Ga140": [-5.12, 5.55, -0.53], "Si191": [-5.7, 4.92, 2.57]}}, "change of HSE06's formation energy in a cell of twice the area, eV": -0.02, "higher_forms_without_the_electronic_search": {"r²SCAN": [{"eV_higher": 0.18, "net_spin_moment_mu_B": 1, "new_bonds_angstrom": {"Ga149–O267": 1.81}, "broken_bonds_angstrom": {"Ga149–O152": 3.15}}]}}, {"charge": "−2", "formation_energy_eV": {"HSE06": 4.71, "HISS": 5.57, "r²SCAN": 3.22}, "in_HSE06": {"net_spin_moment_mu_B": 0, "atoms": [{"atom": "O267", "bonds_angstrom": {"Ga149": 1.859, "Ga150": 1.967, "Ga147": 2.023}, "bond_angles_degrees": [93.4, 95.0, 96.5], "iao_charge": -0.79}, {"atom": "Ga149", "bonds_angstrom": {"O267": 1.859, "N123": 1.974, "N133": 1.984, "N135": 1.985}, "bond_angles_degrees": [83.7, 87.9, 103.1, 105.3, 121.4, 158.2], "iao_charge": 0.97, "iao_charge_in_the_clean_stack": 0.98}, {"atom": "O152", "bonds_angstrom": {"Si201": 1.591, "Ga148": 1.81}, "bond_angles_degrees": [125.7], "iao_charge": -0.87, "iao_charge_in_the_clean_stack": -0.81}], "new_bonds_angstrom": {"Ga147–O267": 2.02, "Ga149–O267": 1.86, "Ga150–O267": 1.97}, "broken_bonds_angstrom": {"Ga149–O152": 3.28}, "largest_move_of_a_host_atom_angstrom": {"within 5 Å": 0.96, "beyond": 0.53}, "localised_orbitals": [{"eV": 0.82, "spin": "both", "filling": 1.0, "share_on_the_near_atoms": 0.52, "largest_shares": {"O267": 0.25, "N133": 0.09, "H155": 0.07, "N134": 0.04}}, {"eV": 1.23, "spin": "both", "filling": 1.0, "share_on_the_near_atoms": 0.82, "largest_shares": {"O267": 0.41, "N135": 0.2, "O241": 0.07}}], "included_correction_for_periodic_images_eV": 0.5, "near_atoms_angstrom": {"O267": [-1.0, -0.02, 0.56], "Ga149": [-0.09, -1.13, -0.63], "N135": [0.63, 0.58, -1.33], "Ga150": [-0.76, 1.65, -0.47], "Ga142": [2.29, 1.01, -0.47], "Ga147": [-2.83, -0.38, -0.23], "N133": [-1.86, -1.82, -1.21], "O153": [0.28, 2.8, 0.94], "N123": [1.22, -2.46, -1.25], "O154": [2.64, 0.72, 1.3], "N134": [-2.63, 1.33, -1.2], "Ga120": [0.45, 0.55, -3.21], "Ga141": [2.99, -2.03, -0.48], "O243": [-1.86, 2.08, 2.39], "H155": [2.87, -2.05, 1.04], "O241": [-3.54, 0.04, 1.42], "O152": [0.71, -3.77, 1.12], "Si201": [-0.59, -3.7, 2.03], "Ga148": [0.76, -4.25, -0.62]}}, "change of HSE06's formation energy in a cell of twice the area, eV": -0.09, "higher_forms_without_the_electronic_search": {"r²SCAN": [{"eV_higher": 0.43, "net_spin_moment_mu_B": 0, "new_bonds_angstrom": {"Ga139–O241": 2.28, "Ga144–O241": 1.86, "Ga147–O267": 2.24, "Ga150–O267": 2.01, "Si204–O267": 1.67}, "broken_bonds_angstrom": {"Ga137–O151": 2.66, "Ga150–O153": 3.15, "Si204–O241": 2.74}}, {"eV_higher": 1.01, "net_spin_moment_mu_B": 0, "new_bonds_angstrom": {"Ga146–O267": 2.16, "Ga149–O267": 1.8, "Si201–O267": 1.78}, "broken_bonds_angstrom": {"Ga136–O153": 2.92, "Ga149–O152": 3.8}}]}}], "to_add_to_HSE06's_formation_energies_eV": {"with O from amorphous SiO₂ that is in equilibrium with the element Si": 4.29}, "charges_tried_and_not_held": {"r²SCAN": {"+2": "a hole lay in the stack's own filled states, wholly or in part"}}, "agreement_of_the_functionals": {"formation_energies_of_one_sign": "2 of 5"}, "run_times": ["r²SCAN relaxation in our DFT code, 37 runs (266 to 267 atoms): 59 to 1,448 s each on 16 vCPUs (AMD EPYC, AMD EPYC 9755, Intel Xeon, Intel Xeon 6975P-C).", "search of the defect's forms with the learned potential PET-MAD, 2 runs (267 atoms): 738 to 754 s each on 16 vCPUs (AMD EPYC).", "r²SCAN single point with a search for lower states in our DFT code, 7 runs (266 to 267 atoms): 192 to 938 s each on 16 vCPUs (AMD EPYC, Intel Xeon).", "r²SCAN rough single points on the proposed forms in our DFT code, 5 runs (267 atoms): 125 to 392 s each on 16 vCPUs (AMD EPYC 9755, Intel Xeon).", "relaxations with a learned potential, and not DFT, 9 runs (267 atoms): 9 to 24 s each on one shared H100.", "HSE06 relaxation in our DFT code (266 atoms): 371 s on 16 vCPUs (AMD EPYC).", "HSE06 single point with a search for lower states in our DFT code (266 atoms): 41 s on one H200.", "HSE06 relaxation in our DFT code, 13 runs (267 to 533 atoms): 15 to 117 s each on one H100.", "HSE06 single point with a search for lower states in our DFT code, 11 runs (267 atoms): 40 to 123 s each on one H100.", "HISS single point with a search for lower states in our DFT code, 5 runs (267 atoms): 54 to 148 s each on one H100.", "HISS single point with a search for lower states in our DFT code (266 atoms): 93 s on one H200.", "TASK single point with a search for lower states in our DFT code, 5 runs (267 atoms): 13 to 30 s each on one H100.", "TASK single point with a search for lower states in our DFT code (266 atoms): 142 s on 16 vCPUs (AMD EPYC).", "r²SCAN relaxation in our DFT code (266 atoms): 14 s on one H100.", "HSE06 relaxation in our DFT code (532 atoms): 36 s on one H200."]}